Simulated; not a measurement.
{"formula": "BaCrO4", "space_group": "Pnma", "property": "relaxed structure and ground state", "method": {"name": "r²SCAN0", "program": "dft", "in_general": "The crystal is relaxed with density functional theory in a plane-wave PAW code, using r²SCAN0, a hybrid of r²SCAN with a quarter of exact exchange, with spin. DFT starts from a learned potential's guess (PET-MAD or PET-OMat) where that lies near the starting structure, and from the starting structure too where the guess goes far. A few collinear magnetic orders are tried wherever a moment survives, and the relaxation keeps the starting symmetry unless such an order lowers it. All this is at 0 K, for perfectly ordered crystals, without zero-point energy, spin–orbit coupling, a Hubbard U or long-range dispersion forces. Here r²SCAN relaxes each crystal first and searches its magnetic orders. r²SCAN0 then relaxes it again on a coarser k-mesh, and its energy is corrected to the usual mesh by the change that r²SCAN shows between the two. In HSE06, where we tested it, that leaves an error of about 2 meV per atom in an insulator, and up to 20 in a metal. Where both functionals give a crystal no moments and a gap of over 0.15 eV, and r²SCAN shows that the coarser mesh displaces its structure, that is corrected in the same way."}, "structure": {"cell": {"a": 9.052, "b": 5.518, "c": 7.304}, "sites": [["Ba", "4c", 0.1834, 0.25, 0.1558], ["Cr", "4c", 0.0585, 0.25, 0.6933], ["O", "4c", 0.1821, 0.25, 0.5348], ["O", "4c", 0.393, 0.25, 0.8865], ["O", "8d", 0.0816, 0.0115, 0.8206]], "relaxed_in": "r²SCAN0", "starting_structure": "a calculated one from the Materials Project", "before_relaxation": {"space_group": "Pnma", "cell": {"a": 9.153, "b": 5.537, "c": 7.364}, "sites": [["Ba", "4c", 0.1839, 0.25, 0.1549], ["Cr", "4c", 0.0573, 0.25, 0.6943], ["O", "4c", 0.1804, 0.25, 0.5324], ["O", "4c", 0.3895, 0.25, 0.8832], ["O", "8d", 0.0817, 0.0083, 0.8226]]}}, "values": {"volume_Å3_per_atom": 15.2, "density_g_per_cm3": 4.61, "formation_energy_eV_per_atom": -2.302, "band_gap_eV": 5.62, "least_direct_gap_eV": 5.64, "magnetic_order": "none"}, "notes_on_the_results": {"notes": ["Relaxed BaCrO₄: space group Pnma, 24 atoms in the primitive cell, 15.20 Å³ per atom, 4.61 g/cm³", "Neighbours: Ba has 12 O at 2.73 to 3.31 Å. Cr has 4 O (2 at 1.61 and 2 at 1.62 Å) [CrO₄ tetrahedron]. O1 has 1 Cr at 1.61 Å and 3 Ba (1 at 2.77 and 2 at 3.14 Å). O2 has 1 Cr at 1.61 Å and 3 Ba (1 at 2.73 and 2 at 3.31 Å). O3 has 1 Cr at 1.62 Å and 3 Ba (1 at 2.80, 1 at 2.84 and 1 at 2.93 Å). The shortest Ba–Cr distance is 3.56 Å.", "Formation energy: −2.302 eV per atom, from bcc Ba (space group Im-3m), antiferromagnetic bcc Cr (space group Im-3m) and O₂ molecules.", "Magnetism: no moments. No lower state with moments came from a search in r²SCAN, or from a start with high spins in r²SCAN0.", "r²SCAN had relaxed the crystal to 15.40 Å³ per atom.", "Band gap (r²SCAN0): 5.62 eV, indirect, from the zone-boundary point k = (0.5, 0, 0.5) to Γ. The least direct gap is 5.64 eV, at Γ. On this structure r²SCAN's gap is 3.43 eV, and its least direct gap is 3.47 eV. Here k is in the reciprocal axes of the conventional cell."]}, "run_times": {"this_calculation": ["r²SCAN single point, 3 runs (24 atoms): from 10 s (12 k-points) to 93 s (24 k-points, spin-polarised) on 4 vCPUs (Intel Xeon), summing to 2.4 min.", "r²SCAN single point (24 atoms, 120 k-points): 12 s on 16 vCPUs (Intel Xeon).", "r²SCAN relaxation (24 atoms, 24 k-points, 8 steps): 22 s on 16 vCPUs (AMD EPYC).", "r²SCAN0 single point, 3 runs (24 atoms, 12 k-points): from 47 s to 2.7 min (spin-polarised) on 16 vCPUs (AMD EPYC), summing to 5.3 min.", "PBEsol+U single point (24 atoms, 8 k-points, spin-polarised): 22 s on 4 vCPUs (Intel Xeon).", "r²SCAN0 relaxation (24 atoms, 12 k-points, 7 steps): 4.4 min on 16 vCPUs (AMD EPYC).", "r²SCAN single point with band energies (24 atoms, 24 k-points, bands at 56 k-points): 8 s on 16 vCPUs (AMD EPYC).", "r²SCAN single point with band energies (24 atoms, 24 k-points, bands at 9 k-points): 20 s on 4 vCPUs (Intel Xeon).", "r²SCAN0 single point with band energies (24 atoms, 18 k-points, bands at 1 k-point): 72 s on 16 vCPUs (Intel Xeon).", "Together these used 3.3 vCPU-hours."]}}